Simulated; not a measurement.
{"material": "amorphous Si₉₅N₅ at 2.344 g/cm³", "family": "covalent amorphous films", "design": {"base": "Si", "second": "N", "second_percent": 5, "third": null, "third_percent": 0, "fourth": null, "fourth_percent": 0, "packing": 99}, "nominal_atomic_percent": {"N": 5.0, "Si": 95.0}, "method": "One cell of this glass, which learned potentials quenched from the melt and DFT then relaxed. One cell's values scatter about the glass's. Springs hindered gas molecules from forming while it was hot, and where there is Si they also hinder any O from bonding to C or H. The density is an input. So fast a quench leaves far more dangling bonds than a real film has, and the composition may really crystallise or unmix. VASP then calculated the cells in r²SCAN+rVV10 at one k-point, without spin. A cell counts as relaxed if no force is over 0.15 eV/Å. A learned potential proposes how the ions follow a strain or a field, and directions in which it slides are pinned. That can leave one cell's modulus a fifth too high. The moduli are Voigt's averages, an upper bound. Neighbours are counted within 0.4 Å of the sum of their covalent radii but not across four-membered rings, and their means are over the atoms other than hydrogen. The mean bond length averages each kind of bond's median, and leaves out bonds to hydrogen. The formation energy is from the elements' crystals and molecules, whose runs had their own cutoff and k-meshes, with no correction. The electrons' responses are plain r²SCAN's. The spectrum is of independent electrons on a finer mesh, with the empty bands raised by HSE06's shift. The index is at 633 nm, from ε∞ in a finite field, with that spectrum's dispersion. A defect's absorption can pull a cell's index below √ε∞.", "check_against_measurements": {"summary": "Against measurements on deposited films, at their measured densities, this method's mean error, and its root-mean-square error in a change, were: Young's modulus 15% high and 31% (9 cases, and 4 with no value); index 31% high and 76% (10 cases, and 7 with no value); dielectric constant κ 4% low and 23% (13 cases, and 1 with no value). Over amorphous materials of all sorts, they were 1% high and 2% for 50 bond lengths, and 1% high and 13% for 53 coordination numbers. The index did no better than predicting no change. No formation energy or thermal conductivity was compared.", "properties": {"Young's modulus": {"bar": "missed, with an error in a change of 31%, against a bar of 22% and 143% for predicting no change", "least_change_taken_as_resolved": "37%"}, "dielectric constant κ": {"bar": "missed, with an error in a change of 23%, against a bar of 15% and 40% for predicting no change", "least_change_taken_as_resolved": "27%"}, "mean bond length": {"bar": "missed, with an error in a change of 2.7% among films, against a bar of 2% and 22% for predicting no change", "least_change_taken_as_resolved": "4%"}, "mean coordination number": {"bar": "missed, with an error in a change of 13% (15% among films), against a bar of 10% and 69% for predicting no change", "least_change_taken_as_resolved": "17%"}}, "failed": {"refractive index": "an error in a change of 76%, against a bar of 3.5% and 18% for predicting no change"}}, "atoms_in_the_cell": {"N": 4, "Si": 94}, "density_g_per_cm3": 2.344, "youngs_modulus_gpa": 120.852, "mean_coordination": 3.898, "mean_bond_length_angstrom": 2.326, "formation_energy_ev_per_atom": 0.197, "pressure_gpa": -0.355, "bulk_modulus_gpa": 79.547, "shear_modulus_gpa": 48.465, "failures": [], "structure_from_the_learned_potential": {"cubic_cell_side_angstrom": 12.407, "positions_angstrom": {"N": [[5.239, 0.648, 6.851], [8.033, 0.469, 5.789], [5.272, 4.247, 12.185], [0.29, 6.636, 4.594]], "Si": [[9.366, 1.888, 1.538], [7.289, 9.217, 7.646], [12.388, 10.799, 1.528], [2.792, 3.075, 1.573], [6.044, 10.362, 4.641], [6.383, 3.84, 3.378], [7.269, 11.242, 8.733], [12.262, 11.336, 11.641], [1.767, 9.022, 7.756], [3.975, 5.82, 6.648], [1.128, 2.917, 7.147], [3.646, 11.658, 1.742], [10.176, 3.07, 4.954], [3.819, 7.042, 2.917], [2.513, 11.584, 5.634], [11.518, 4.036, 6.659], [8.441, 10.86, 0.448], [2.334, 9.421, 9.994], [1.414, 5.752, 9.689], [6.966, 0.516, 7.212], [3.903, 8.253, 11.312], [10.904, 5.548, 12.319], [0.8, 5.614, 3.246], [0.42, 7.174, 8.053], [11.867, 6.249, 6.079], [1.572, 0.94, 10.198], [5.692, 1.663, 3.746], [7.067, 8.358, 3.921], [5.223, 9.736, 6.742], [9.654, 7.075, 6.51], [4.436, 5.217, 4.261], [12.393, 2.265, 11.51], [0.071, 9.134, 10.931], [9.268, 2.684, 9.61], [3.228, 11.614, 9.629], [6.224, 8.157, 10.851], [9.355, 9.369, 6.387], [11.169, 8.277, 9.206], [10.013, 11.845, 11.427], [0.333, 8.337, 4.146], [0.409, 11.069, 6.95], [4.109, 11.785, 7.337], [5.546, 1.795, 10.258], [8.564, 5.333, 0.535], [0.687, 2.054, 1.354], [7.169, 2.391, 8.649], [2.746, 8.674, 4.296], [1.962, 6.839, 1.514], [2.474, 2.418, 5.332], [1.478, 12.402, 2.129], [6.379, 10.413, 11.805], [2.527, 4.06, 3.679], [9.164, 8.665, 0.77], [5.522, 11.863, 10.232], [9.189, 8.076, 3.01], [11.183, 2.717, 2.732], [3.85, 10.712, 3.885], [6.187, 5.889, 7.299], [10.389, 1.125, 8.277], [2.603, 6.321, 11.681], [10.073, 1.747, 11.661], [7.268, 12.388, 4.264], [3.484, 8.176, 6.454], [7.598, 3.375, 1.376], [9.692, 1.047, 6.019], [11.598, 12.277, 5.143], [4.832, 2.09, 5.908], [9.526, 11.601, 9.21], [10.772, 11.272, 3.185], [9.25, 5.755, 2.861], [8.182, 4.451, 4.683], [7.219, 7.312, 0.384], [12.083, 4.446, 10.575], [6.5, 5.175, 11.369], [11.319, 7.865, 0.162], [4.546, 1.449, 1.696], [9.51, 6.646, 8.831], [4.609, 9.706, 0.722], [7.222, 7.237, 8.936], [0.401, 8.518, 1.83], [1.277, 0.666, 4.376], [7.557, 6.577, 5.512], [10.551, 9.32, 4.383], [6.622, 3.652, 6.78], [5.697, 8.034, 2.045], [11.292, 4.927, 2.13], [0.377, 0.847, 8.142], [2.701, 4.313, 8.307], [3.337, 2.743, 10.047], [5.898, 2.584, 0.03], [10.811, 10.156, 7.964], [8.756, 12.172, 2.409], [10.491, 4.482, 8.835], [3.534, 4.194, 11.992]]}}, "structure_relaxed_by_dft": {"cubic_cell_side_angstrom": 12.407, "positions_angstrom": {"N": [[5.258, 0.625, 6.893], [8.032, 0.489, 5.848], [5.257, 4.264, 12.194], [0.324, 6.63, 4.591]], "Si": [[9.354, 1.922, 1.559], [7.277, 9.199, 7.6], [12.367, 10.775, 1.487], [2.774, 3.061, 1.571], [6.108, 10.365, 4.608], [6.403, 3.878, 3.444], [7.221, 11.193, 8.743], [12.277, 11.326, 11.594], [1.726, 9.106, 7.695], [3.968, 5.831, 6.646], [1.121, 2.844, 7.164], [3.641, 11.66, 1.649], [10.188, 3.074, 4.956], [3.841, 7.077, 2.9], [2.804, 11.955, 5.428], [11.543, 4.03, 6.655], [8.445, 10.899, 0.465], [2.332, 9.417, 9.964], [1.424, 5.776, 9.642], [6.979, 0.51, 7.286], [3.908, 8.235, 11.279], [10.926, 5.541, 12.287], [0.846, 5.579, 3.257], [0.415, 7.217, 8.018], [11.893, 6.237, 6.077], [1.482, 0.85, 10.329], [5.68, 1.695, 3.794], [7.106, 8.338, 3.919], [5.221, 9.732, 6.694], [9.683, 7.062, 6.526], [4.432, 5.239, 4.266], [12.365, 2.327, 11.515], [0.091, 9.113, 10.912], [9.229, 2.702, 9.624], [3.208, 11.603, 9.633], [6.237, 8.119, 10.821], [9.355, 9.346, 6.39], [11.151, 8.238, 9.231], [10.021, 11.9, 11.455], [0.36, 8.337, 4.13], [0.219, 11.083, 7.134], [4.122, 11.766, 7.36], [5.49, 1.751, 10.318], [8.594, 5.337, 0.525], [0.663, 2.054, 1.343], [7.102, 2.38, 8.727], [2.762, 8.77, 4.264], [1.973, 6.846, 1.517], [2.466, 2.284, 5.334], [1.454, 12.378, 2.052], [6.39, 10.387, 11.809], [2.556, 4.001, 3.705], [9.196, 8.713, 0.74], [5.495, 11.81, 10.242], [9.222, 8.101, 2.971], [11.192, 2.709, 2.751], [3.96, 10.79, 3.789], [6.201, 5.84, 7.286], [10.345, 1.127, 8.313], [2.582, 6.318, 11.671], [10.049, 1.812, 11.68], [7.274, 0.019, 4.318], [3.462, 8.196, 6.418], [7.564, 3.408, 1.392], [9.69, 1.068, 6.048], [11.549, 12.169, 5.229], [4.838, 2.082, 5.966], [9.445, 11.623, 9.264], [10.767, 11.276, 3.172], [9.36, 5.798, 2.788], [8.333, 4.555, 4.517], [7.283, 7.31, 0.366], [12.083, 4.472, 10.523], [6.491, 5.122, 11.334], [11.326, 7.859, 0.145], [4.545, 1.452, 1.73], [9.51, 6.618, 8.839], [4.611, 9.684, 0.697], [7.232, 7.221, 8.892], [0.381, 8.513, 1.822], [1.119, 0.606, 4.32], [7.597, 6.557, 5.52], [10.578, 9.314, 4.381], [6.601, 3.598, 6.827], [5.742, 8.021, 2.033], [11.374, 4.905, 2.093], [0.327, 0.842, 8.254], [2.704, 4.267, 8.305], [3.268, 2.686, 10.09], [5.871, 2.57, 0.069], [10.694, 10.134, 8.068], [8.74, 12.206, 2.442], [10.47, 4.464, 8.812], [3.509, 4.186, 11.992]]}}, "run_times": ["melt and quenches on learned NEPs in LAMMPS, and an anneal on PET-MAD-S 1.6, 6 runs (97 to 101 atoms): 4,292 to 10,127 s each on 4 vCPUs (AMD EPYC).", "r²SCAN+rVV10 relaxation in VASP, 6 runs (97 to 101 atoms): 320 to 1,167 s each on 16 vCPUs (AMD EPYC, Intel Xeon).", "r²SCAN response to a field in VASP, 3 runs (97 to 101 atoms): 936 to 2,912 s each on 16 vCPUs (AMD EPYC, Intel Xeon).", "r²SCAN+rVV10 force constants in VASP, 3 runs (97 to 101 atoms): 552 to 1,569 s each on 16 vCPUs (AMD EPYC, Intel Xeon).", "r²SCAN+rVV10 elastic constants in VASP, 6 runs (97 to 101 atoms): 986 to 2,126 s each on 16 vCPUs (AMD EPYC, Intel Xeon).", "HSE06 levels in VASP, 4 runs (97 to 101 atoms): 149 to 252 s each on 16 vCPUs (AMD EPYC, Intel Xeon).", "r²SCAN optical spectrum in VASP, 4 runs (97 to 101 atoms): 777 to 1,141 s each on 16 vCPUs (AMD EPYC).", "r²SCAN response to a field in VASP, with no result: 51 s on 16 vCPUs (Intel Xeon)."]}